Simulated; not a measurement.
{"material": "amorphous SiO₂/largely crystalline HfO₂ with an oxide layer of 50% Ge and 50% Ra", "family": "dipole layers between amorphous silica and largely crystalline hafnia", "design": {"dopant": "Ra", "codopant": "Ge", "share": 50}, "added_cations_1e14_per_cm2": {"Ge": 3.63, "Ra": 3.63}, "method": "Learned potentials made this structure. NEP89 quenched the two films, and PET-MAD relaxed them, and then, with every mass set to 25 u, melted the middle of the stack at 5000 K, held it at 3200 K for 4.5 ps, cooled it to 1400 K in 9 ps and then to 100 K, and relaxed it. r²SCAN at 500 eV (PAW, Γ point, dipole correction) then relaxed it for up to 12 steps, towards 0.12 eV/Å. Atoms tagged 0 stayed where the potentials put them, and those tagged 2 moved as one body. The undoped stacks' and crystalline oxides' values were calculated beforehand in the DFT code, with the same PAW files. A threshold shift is the vacuum step of a blank, which is the same stack with a layer of HfO₂, less this stack's.", "check_against_measurements": "This method missed its check: for six elements, differences between mean shifts were 0.32 V off, where 0.25 was allowed and predicting no change gives 0.44. That supports a large change's direction, and not its size. The other quantities are unchecked. No measured shift was compared for Ge. No measured shift was compared for Ra.", "limits": "There is no silicon channel, gate metal or fixed charge, and the layer was put at the interface by hand. The potentials have no explicit long-range electrostatics. PET-MAD's energies favour large dipoles more than r²SCAN's do, so it probably exaggerates differences between layers. The slab's free faces can set its gap. The melt's height is fixed by an assumed volume for each oxide, which the added thickness mostly repeats.", "note": "This is one small glass. Its step scatters from glass to glass by 0.6 to 1.2 V, depending on the layer, so only the mean of many is a prediction. A state's shares are as the DFT code divides it among the atoms, and another division would give other shares.", "zero_of_the_shifts": "The blank only adds HfO₂ to HfO₂, which should shift nothing, yet its vacuum step lies 0.26 ± 0.05 V from that of the stack with no layer, for an unknown cause. So the zero of these shifts is unsure by about that much, and those from the blank were mostly more negative than the measured ones.", "threshold_shift_of_all_cells_V": {"mean": -0.895, "standard_error": 0.082, "cells": 118, "mean_from_the_stack_with_no_layer": -0.644}, "r2SCAN": {"vacuum_step_hafnia_less_silica_eV": -1.217, "slab_gap_eV": 3.895, "highest_filled_state_shares": {"Si": 0.0, "O": 0.93, "Hf": 0.04, "Ra": 0.02, "Ge": 0.0}, "lowest_empty_state_shares": {"Si": 0.0, "O": 0.39, "Hf": 0.6, "Ra": 0.0, "Ge": 0.0}, "threshold_shift_V": -0.578, "largest_force_left_eV_per_angstrom": 0.084, "dopants": {"Ge": {"effective_coordination_number": 3.98, "oxygen_bond_angstrom": 1.756, "share_of_its_oxygens_on_Si": 0.47, "share_of_its_oxygens_on_Hf": 0.47}, "Ra": {"effective_coordination_number": 5.64, "oxygen_bond_angstrom": 2.801, "share_of_its_oxygens_on_Si": 0.1, "share_of_its_oxygens_on_Hf": 0.95}}, "Si_O_Si_bridges": 43, "oxygens_on_one_Si": 10, "O_O_bonds": 0}, "structure_from_the_learned_potentials": {"cell_angstrom": [10.5, 10.5, 30.0], "elements": "Si O O Si O O Si O O O O O O O O O O O Si Si O Si O O O O Si Si O O Si O O Si Si O Si O Si Si O O O O Si Si O O O O O O O Si Si O O O Si Si Si O O Si O O O Si O O O Si O O O O Hf O O O O Hf O O O O Hf O O O O O O Hf O Hf O O Hf O O O O Hf Hf Hf Hf Hf O Hf Hf Hf Hf O Hf Hf Hf O Hf O O O O Hf O Hf O O O O O O O O O O Hf O O Hf O Hf O O Ra Ra Ge O O Ge O O Ra O O Ge O O Ge O Ra O O O", "tags": "00100110100011011001000010011011101100100111100001101101110010010111010111121121111211222212122221221222112121112122112211122111221212221122211211111111111111111111", "positions_angstrom": [[9.808, 4.388, 6.279], [6.827, 3.411, 8.073], [9.753, 6.397, 12.254], [0.954, 9.727, 6.726], [6.502, 7.398, 5.73], [4.947, 6.663, 10.079], [2.981, 4.497, 9.434], [2.878, 5.903, 8.635], [8.733, 7.459, 10.036], [0.759, 0.532, 5.74], [5.803, 4.938, 6.282], [9.678, 7.114, 7.734], [8.471, 8.008, 14.321], [4.355, 1.134, 11.776], [9.866, 4.404, 7.894], [3.084, 8.355, 9.525], [9.843, 1.226, 12.226], [4.779, 7.23, 7.567], [6.358, 0.833, 6.714], [8.641, 0.483, 11.434], [8.28, 4.0, 5.884], [10.03, 7.358, 6.171], [0.396, 3.266, 5.786], [7.738, 0.859, 7.613], [6.299, 4.502, 10.491], [0.888, 8.255, 6.045], [6.811, 3.658, 6.476], [10.099, 6.902, 10.763], [2.386, 9.891, 11.543], [4.859, 0.7, 7.43], [0.132, 4.185, 9.284], [5.941, 9.746, 10.728], [1.103, 3.616, 19.537], [3.263, 0.778, 7.865], [5.829, 3.409, 9.34], [4.966, 5.545, 12.564], [3.914, 7.117, 8.91], [10.159, 9.804, 7.748], [5.813, 0.866, 11.088], [6.037, 6.415, 6.925], [4.265, 3.652, 8.892], [2.561, 5.38, 13.728], [5.908, 1.886, 9.855], [1.65, 3.69, 9.058], [5.826, 5.905, 11.179], [0.844, 1.93, 6.591], [7.196, 6.24, 8.084], [6.655, 10.052, 5.733], [10.175, 5.834, 5.604], [1.766, 1.958, 11.613], [2.96, 7.278, 11.945], [2.39, 1.992, 7.154], [0.711, 8.068, 10.783], [2.884, 0.875, 11.086], [7.415, 8.677, 6.127], [8.512, 9.426, 11.898], [0.182, 5.636, 9.981], [3.104, 0.927, 9.481], [9.21, 0.554, 8.26], [8.287, 7.394, 8.502], [0.237, 2.519, 11.773], [6.299, 2.237, 5.87], [8.869, 8.301, 5.483], [2.294, 8.379, 10.96], [10.222, 1.77, 7.791], [9.791, 5.7, 14.853], [7.22, 1.183, 11.879], [9.378, 7.185, 15.372], [7.6, 8.695, 7.77], [8.977, 0.498, 9.854], [2.43, 9.941, 7.394], [3.257, 5.707, 12.378], [5.715, 1.001, 16.133], [7.819, 4.515, 13.27], [6.221, 7.792, 20.472], [6.208, 8.967, 24.506], [7.729, 1.413, 16.945], [8.499, 7.189, 16.76], [2.71, 8.97, 24.508], [6.13, 10.446, 20.815], [9.704, 10.139, 20.791], [7.807, 9.57, 20.131], [7.816, 0.023, 18.476], [4.455, 6.564, 22.503], [0.276, 7.518, 20.098], [4.956, 5.895, 18.428], [4.453, 2.566, 24.079], [9.706, 6.528, 24.464], [0.957, 9.289, 22.694], [2.706, 3.715, 24.517], [0.755, 6.061, 18.118], [6.204, 1.273, 24.45], [9.527, 5.196, 20.785], [2.707, 10.404, 22.974], [0.949, 1.318, 22.494], [6.209, 10.404, 22.977], [4.452, 1.314, 22.494], [6.135, 5.168, 20.864], [9.708, 10.408, 22.98], [9.708, 8.972, 24.512], [3.173, 1.08, 15.889], [4.458, 9.287, 22.688], [7.957, 1.317, 22.498], [4.458, 7.82, 24.084], [4.432, 9.901, 16.77], [6.19, 4.194, 17.662], [0.954, 2.566, 24.084], [7.769, 6.231, 20.381], [6.201, 3.715, 24.507], [1.076, 9.275, 20.312], [10.163, 7.708, 18.062], [0.969, 5.474, 20.048], [7.959, 7.82, 24.085], [6.207, 9.276, 13.427], [6.205, 5.155, 22.983], [2.705, 5.156, 22.99], [6.27, 4.522, 14.488], [9.569, 1.846, 17.182], [0.957, 7.822, 24.089], [9.705, 1.276, 24.455], [7.072, 3.424, 15.976], [2.7, 10.427, 20.837], [6.201, 8.715, 16.06], [9.707, 5.158, 22.991], [7.96, 6.566, 22.502], [4.463, 9.577, 19.989], [0.627, 9.457, 18.396], [5.201, 8.619, 18.283], [7.957, 4.04, 22.697], [7.961, 9.289, 22.692], [2.882, 5.295, 20.79], [2.707, 6.527, 24.46], [4.797, 3.22, 14.429], [2.703, 1.273, 24.445], [0.956, 4.042, 22.702], [6.21, 6.525, 24.455], [6.493, 7.222, 17.498], [3.163, 8.001, 20.12], [4.452, 4.037, 22.692], [7.955, 2.569, 24.084], [9.704, 3.717, 24.516], [4.514, 6.492, 20.326], [6.958, 2.631, 18.508], [0.953, 6.569, 22.506], [0.71, 0.229, 15.718], [2.666, 6.272, 16.101], [4.455, 2.237, 15.839], [6.002, 5.837, 16.012], [6.863, 7.029, 11.735], [6.876, 8.767, 11.88], [10.07, 3.142, 10.417], [8.231, 0.104, 15.366], [3.439, 2.568, 19.951], [3.021, 4.759, 11.049], [0.195, 7.925, 15.992], [9.496, 4.999, 13.257], [4.359, 3.383, 17.202], [8.348, 7.859, 19.166], [7.3, 9.265, 14.797], [3.963, 0.304, 18.539], [9.369, 2.44, 19.828], [0.076, 3.644, 12.954], [3.04, 8.803, 16.12], [7.498, 5.535, 18.5]]}, "structure_after_r2SCAN": {"cell_angstrom": [10.5, 10.5, 30.0], "elements": "Si O O Si O O Si O O O O O O O O O O O Si Si O Si O O O O Si Si O O Si O O Si Si O Si O Si Si O O O O Si Si O O O O O O O Si Si O O O Si Si Si O O Si O O O Si O O O Si O O O O Hf O O O O Hf O O O O Hf O O O O O O Hf O Hf O O Hf O O O O Hf Hf Hf Hf Hf O Hf Hf Hf Hf O Hf Hf Hf O Hf O O O O Hf O Hf O O O O O O O O O O Hf O O Hf O Hf O O Ra Ra Ge O O Ge O O Ra O O Ge O O Ge O Ra O O O", "tags": "00100110100011011001000010011011101100100111100001101101110010010111010111121121111211222212122221221222112121112122112211122111221212221122211211111111111111111111", "positions_angstrom": [[9.808, 4.388, 6.279], [6.827, 3.411, 8.073], [9.664, 6.315, 12.246], [0.954, 9.727, 6.726], [6.502, 7.398, 5.73], [4.946, 6.639, 10.064], [2.97, 4.489, 9.416], [2.878, 5.903, 8.635], [8.73, 7.442, 10.031], [0.759, 0.532, 5.74], [5.803, 4.938, 6.282], [9.678, 7.114, 7.734], [8.258, 7.762, 14.302], [4.35, 1.09, 11.752], [9.866, 4.404, 7.894], [3.063, 8.337, 9.526], [9.842, 1.173, 12.186], [4.779, 7.23, 7.567], [6.358, 0.833, 6.714], [8.628, 0.43, 11.428], [8.28, 4.0, 5.884], [10.03, 7.358, 6.171], [0.396, 3.266, 5.786], [7.738, 0.859, 7.613], [6.304, 4.478, 10.477], [0.888, 8.255, 6.045], [6.811, 3.658, 6.476], [10.071, 6.858, 10.787], [2.379, 9.858, 11.521], [4.859, 0.7, 7.43], [0.131, 4.164, 9.28], [5.944, 9.714, 10.693], [0.792, 3.245, 19.576], [3.263, 0.778, 7.865], [5.824, 3.39, 9.339], [4.934, 5.484, 12.527], [3.914, 7.117, 8.91], [10.159, 9.804, 7.748], [5.808, 0.826, 11.065], [6.037, 6.415, 6.925], [4.265, 3.652, 8.892], [2.541, 5.27, 13.684], [5.898, 1.864, 9.84], [1.645, 3.686, 9.014], [5.81, 5.869, 11.174], [0.844, 1.93, 6.591], [7.196, 6.24, 8.084], [6.655, 10.052, 5.733], [10.175, 5.834, 5.604], [1.757, 1.934, 11.556], [2.957, 7.231, 11.932], [2.39, 1.992, 7.154], [0.693, 8.015, 10.824], [2.877, 0.839, 11.076], [7.415, 8.677, 6.127], [8.487, 9.38, 11.904], [0.167, 5.603, 9.992], [3.106, 0.908, 9.471], [9.21, 0.554, 8.26], [8.287, 7.394, 8.502], [0.222, 2.469, 11.73], [6.299, 2.237, 5.87], [8.869, 8.301, 5.483], [2.277, 8.338, 10.969], [10.222, 1.77, 7.791], [9.655, 5.507, 14.82], [7.208, 1.143, 11.859], [9.16, 6.955, 15.368], [7.6, 8.695, 7.77], [8.958, 0.447, 9.842], [2.43, 9.941, 7.394], [3.238, 5.654, 12.357], [5.547, 0.744, 16.071], [7.706, 4.383, 13.215], [5.898, 7.418, 20.455], [5.874, 8.61, 24.472], [7.52, 1.166, 16.965], [8.242, 6.877, 16.727], [2.376, 8.612, 24.474], [5.795, 10.079, 20.791], [9.372, 9.79, 20.78], [7.486, 9.243, 20.085], [7.535, -0.252, 18.482], [4.12, 6.207, 22.47], [-0.032, 7.175, 20.093], [4.658, 5.614, 18.364], [4.119, 2.209, 24.046], [9.372, 6.171, 24.431], [0.622, 8.932, 22.661], [2.372, 3.358, 24.484], [0.461, 5.714, 18.113], [5.87, 0.916, 24.417], [9.196, 4.851, 20.76], [2.373, 10.047, 22.94], [0.615, 0.961, 22.461], [5.874, 10.047, 22.944], [4.118, 0.956, 22.46], [5.814, 4.818, 20.828], [9.374, 10.051, 22.947], [9.374, 8.614, 24.479], [3.022, 0.761, 15.683], [4.123, 8.93, 22.655], [7.623, 0.96, 22.465], [4.124, 7.463, 24.05], [4.219, 9.64, 16.704], [5.9, 3.896, 17.595], [0.62, 2.209, 24.051], [7.445, 5.897, 20.341], [5.867, 3.358, 24.474], [0.75, 8.931, 20.315], [9.887, 7.37, 18.062], [0.645, 5.094, 20.022], [7.625, 7.463, 24.051], [6.128, 9.214, 13.387], [5.871, 4.798, 22.95], [2.371, 4.798, 22.956], [6.148, 4.265, 14.454], [9.326, 1.609, 17.268], [0.623, 7.465, 24.056], [9.37, 0.919, 24.421], [6.906, 3.173, 15.951], [2.378, 10.092, 20.803], [5.984, 8.436, 16.001], [9.372, 4.801, 22.957], [7.626, 6.209, 22.469], [4.141, 9.26, 19.911], [0.331, 9.128, 18.411], [5.012, 8.369, 18.252], [7.623, 3.683, 22.664], [7.626, 8.932, 22.658], [2.571, 4.956, 20.753], [2.373, 6.17, 24.427], [4.718, 2.933, 14.291], [2.368, 0.916, 24.412], [0.622, 3.685, 22.669], [5.876, 6.168, 24.421], [6.224, 6.924, 17.45], [2.878, 7.665, 20.052], [4.118, 3.68, 22.659], [7.621, 2.212, 24.051], [9.37, 3.36, 24.483], [4.201, 6.146, 20.283], [6.627, 2.356, 18.49], [0.618, 6.212, 22.473], [0.518, -0.066, 15.924], [2.416, 5.922, 16.132], [4.278, 1.942, 15.681], [5.756, 5.554, 15.945], [6.85, 6.99, 11.706], [6.85, 8.724, 11.87], [10.063, 3.084, 10.363], [8.096, -0.179, 15.441], [3.199, 2.254, 19.947], [2.991, 4.726, 11.019], [-0.055, 7.686, 16.032], [9.373, 4.886, 13.204], [4.098, 3.111, 17.022], [8.045, 7.539, 19.143], [7.13, 9.044, 14.817], [3.66, 0.004, 18.473], [9.019, 2.097, 19.958], [0.028, 3.604, 12.883], [2.848, 8.499, 16.145], [7.179, 5.251, 18.456]]}, "run_times": ["melt and quench of 2 cells with the learned potential PET-MAD, 64 runs (164 atoms): 2,034 to 4,594 s each on 4 vCPUs (AMD EPYC, Intel Xeon).", "r²SCAN relaxation, 128 runs (164 atoms): 271 to 3,019 s each on 16 vCPUs (AMD EPYC, Intel Xeon).", "HSE06 single point, 4 runs (164 atoms): 438 to 837 s each on 16 vCPUs (AMD EPYC, Intel Xeon)."]}